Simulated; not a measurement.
{"formula": "Be0.875Zn0.125SiN2", "space_group": "Pna2_1", "property": "random alloy", "of": {"alloy": "Be1-xZnxSiN2", "x": 0.125}, "method": {"name": "r²SCAN on a special quasirandom cell of 128 atoms, at 0 K and without the entropy of mixing; the gap is HSE06's without spin–orbit coupling, self-consistent on one k-point, plus what a dense mesh adds in the end members, and with degenerate band edges averaged", "program": "The DFT code, and icet 4.0 for the arrangement"}, "notes": ["In our tests two codes' mixing energies differed by up to 1.3 meV per atom, which here would be 0.05 eV in the interaction parameter.", "The cell holds only 4 Zn atoms, so it is a rough stand-in for a random alloy.", "The distances are means over each shared site's 4 nearest atoms.", "The formation energy is relative to hcp Be, hcp Zn, diamond Si and N₂ molecules.", "Coordinates of k are in the reciprocal axes of the conventional cell."], "caution": "Some of these results are doubtful; see the notes after them.", "structure": {"cell": {"a": 5.011, "b": 5.807, "c": 4.722}, "sites": [[{"Be": 0.875, "Zn": 0.125}, "4a", 0.0837, 0.1252, 0], ["Si", "4a", 0.0834, 0.6251, -0.0002], ["N", "4a", 0.0881, 0.1315, 0.3828], ["N", "4a", 0.0758, 0.619, 0.3701]], "relaxed_in": "r²SCAN", "starting_structure": "one between the relaxed BeSiN2 and ZnSiN2, both begun in the structure of BeSiN2, which is a measured one from the Crystallography Open Database"}, "values": {"band_gap_eV": 6.39, "band_gap_with_spin_orbit_eV": 6.39, "gap_type": null, "bowing_at_this_x_eV": null, "end_members_gaps_in_this_structure_eV": {"BeSiN2": 6.5, "ZnSiN2": 4.86}, "mixing_energy_meV_per_atom": 20.1, "interaction_parameter_eV_per_shared_site": 0.735, "formation_energy_eV_per_atom": -1.325, "density_g_per_cm3": 3.49, "volume_Å3_per_atom": 8.59, "volume_above_vegards_law_percent": 0.3, "mean_nearest_neighbour_distances_Å": {"Be–N": 1.78, "Zn–N": 1.96}}, "ground_state": {"method": "r²SCAN", "program": "dft", "energy_above_hull_meV_per_atom": 20}, "notes_on_the_results": {"notes": ["The valence top has only 36% of its weight at Γ, unlike an end member's, so the gap counts as neither direct nor indirect. It may be narrower in a larger cell.", "The bowing has no value, since a band edge is unlike the end members'. Taken as they stand, the gaps would give 0.76 eV.", "That figure is of the gap from Γ to near k = (0, 0.35, 0), which is 6.50 eV in BeSiN2 and 6.26 in ZnSiN2.", "The structure is the supercell's average, in BeSiN2's symmetry, and the atoms lie up to 0.19 Å from its sites. A learned potential took the relaxation's first steps, and DFT finished it."], "on_the_method": {"known_error": "In our tests on 19 crystals other than halides to which it gave over 6 eV, HSE06 missed the measured gap, mostly an edge of absorption, by 0.65 eV on average, and was usually too narrow."}}, "run_times": {"this_property": ["r²SCAN single point, 2 runs (16 atoms): 6 s (72 k-points, spin-polarised) and 8 s (300 k-points) on 4 vCPUs (AMD EPYC).", "r²SCAN relaxation (16 atoms, 72 k-points, 5 steps): 6 s on 4 vCPUs (AMD EPYC).", "r²SCAN single point with band energies, 3 runs (16 atoms, 72 k-points): from 4 s (bands at 7 k-points) to 9 s (bands at 95 k-points) on 4 vCPUs (AMD EPYC), summing to 19 s.", "The learned potential PET-MAD, first guess at the structure, which DFT may not use (16 atoms): 13 s on 4 vCPUs (AMD EPYC).", "r²SCAN single point, 5 runs (16 atoms): from 7 s (64 k-points) to 21 s (240 k-points) on 4 vCPUs (AMD EPYC), summing to 78 s.", "r²SCAN relaxation, 2 runs (16 atoms): 12 s (36 k-points, 6 steps) and 15 s (72 k-points, 4 steps) on 4 vCPUs (AMD EPYC).", "r²SCAN relaxation (128 atoms, 2×2×2 k-mesh, 4 steps): 35 s on 16 vCPUs (AMD EPYC).", "r²SCAN single point with band energies, 2 runs: 6 s (16 atoms, 72 k-points, bands at 93 k-points) and 15 s (128 atoms, 1 k-point, bands at 4 k-points) on 16 vCPUs (AMD EPYC).", "r²SCAN single point with band energies, 5 runs (16 atoms): from 6 s (8 k-points, bands at 7 k-points) to 13 s (72 k-points, bands at 17 k-points) on 4 vCPUs (AMD EPYC), summing to 47 s.", "The learned potential PET-MAD, relaxations of the shaken end members, with the choice of their supercell (128 atoms): 48 s on 4 vCPUs (AMD EPYC).", "HSE06 single point with band energies, 4 runs (16 atoms, bands at 7 k-points): from 11 s to 21 s (both of those: 8 k-points) on 16 vCPUs (AMD EPYC), summing to 61 s.", "icet and the learned potential PET-MAD, search for a special quasirandom structure, and its relaxation to start DFT from (128 atoms): 58 s on 4 vCPUs (AMD EPYC).", "r²SCAN+SOC single point with band energies, 2 runs (16 atoms, 8 k-points, bands at 7 k-points): 11 to 13 s each on 4 vCPUs (AMD EPYC).", "HSE06 single point with unfolded bands (128 atoms, 1 k-point, bands at 4 k-points): 5.8 min on 16 vCPUs (AMD EPYC).", "Together these used 2.4 vCPU-hours.", "Its runs, timed or not, include those on its pure end members."]}}